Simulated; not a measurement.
{"formula": "Ca2AgAu3Zn4", "space_group": "P-4m2", "property": "orbital make-up of the electronic states", "method": {"name": "r²SCAN, with Löwdin's projections of the states", "program": "our DFT code", "known_error": "In our tests on 61 crystals, our DFT code and VASP agreed within 0.05 eV on a centre and 1 point on a share nine times in ten, but another choice of orbitals often changes a share by 10 to 60% of itself, and typically moves a centre by 0.1 eV, or by 0.3 for an early metal's d and 0.7 for a metal's p."}, "notes": ["Our DFT code projects the states on free atoms' orbitals, made orthogonal by Löwdin's method, and our own script averages over energy, so counts and shares are approximate.", "A shell's centre is the mean energy of the middle 80% of its filled states, over all its element's atoms, and its marks are the means around their 10% and 90% points. Its count includes its share of the bonds, so a formally empty shell has one too.", "In our tests against measurement (in arXiv:1505.05245 and arXiv:2007.11150), r²SCAN put the d states of Zn and Cd 1.6 to 3.2 eV too high.", "Energies are from the Fermi level, and states are counted down to −12 eV, or −17 for Zn 3d. A shell may have gaps between its marks, so its centre is a mean and needn't be a level. Weight in a distant band can pull a mark far out, and the centre too.", "Densities of states are of both spins, and are converged to about 5%, except beside narrow peaks and in dips. Those at the Fermi level are averaged over about 0.1 eV, so beside a steep edge they take in its tail.", "The empty d shell of Ca is projected on for the shares, and not for the counts.", "The d shell of Ca is wide enough to take in part of the neighbours' states, so its weight at the Fermi level can be too high.", "These states are calculated without spin–orbit coupling, which would split Au 5d."], "caution": "Some of these results are doubtful; see the notes after them.", "structure": {"cell": {"a": 4.179, "c": 11.372}, "sites": [["Ca", "2g", 0, 0.5, 0.2539], ["Ag", "1a", 0, 0, 0], ["Au", "1b", 0.5, 0.5, 0], ["Au", "2g", 0, 0.5, 0.6404], ["Zn", "1c", 0.5, 0.5, 0.5], ["Zn", "1d", 0, 0, 0.5], ["Zn", "2g", 0, 0.5, 0.8626]], "relaxed_in": "r²SCAN", "starting_structure": "a calculated one from the Alexandria database"}, "values": {"filled_shells": {"Ag 4d": {"electrons_per_atom": 9.9, "centre_eV": -5.13, "lower_mark_eV": -6.6, "upper_mark_eV": -4.0}, "Au 5d": {"electrons_per_atom": 9.8, "centre_eV": -4.96, "lower_mark_eV": -6.5, "upper_mark_eV": -4.0}, "Zn 3d": {"electrons_per_atom": 10.0, "centre_eV": -7.58, "lower_mark_eV": -7.8, "upper_mark_eV": -6.7}}, "states_at_the_fermi_level_per_eV_per_atom": 0.39, "mean_states_per_eV_per_atom_in_ranges_from_the_fermi_level": {"−1.5 to 0 eV": 0.33, "−0.3 to 0 eV": 0.36, "0 to 0.3 eV": 0.42, "0 to 1.5 eV": 0.43}, "shares_at_the_fermi_level_percent": {"Ca 3d": 28, "Au 5d": 5, "Ag 4d": 1, "Zn 3d": 1, "the rest": 66}, "states_at_the_fermi_level_per_eV_per_atom_of_its_element": {"Ca 3d": 0.54, "Ag 4d": 0.041, "Au 5d": 0.06, "Zn 3d": 0.006}}, "ground_state": {"method": "r²SCAN", "program": "our DFT code", "energy_above_hull_meV_per_atom": 26, "magnetic_order": "none"}, "notes_on_the_results": {"notes": ["Within 1.5 eV of the Fermi level the density of states, per eV and atom and averaged over about 0.1 eV, is highest (0.48) at +0.80 eV. Within 1.5 eV of the Fermi level it is lowest (0.18) at the lower end of that range.", "The rest of the states lies in shells that aren't named, such as most elements' outer s, or in no orbital, as between the atoms. At the Fermi level it is so large that the named shells are a poor description. Most metals' empty p shells aren't projected on, so their neighbours' counts and shares take in part of that weight."]}, "run_times": {"this_property": ["Our DFT code, r²SCAN single point with density of states, 2 runs (10 atoms, 243 k-points, 1,536-point k-mesh for the density of states): 38 to 39 s each on 16 vCPUs (AMD EPYC).", "Of these, the runs added for the analysis of the shells (methods run: r²SCAN) used 10 vCPU-minutes.", "Of these, the runs added for the analysis of the Fermi level (methods run: r²SCAN) used 10 vCPU-minutes.", "A calculation may also rest on runs that weren't added for it."]}}